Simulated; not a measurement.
{"formula": "CrV2S4", "space_group": "C2/m", "property": "pair of antisites", "of": {"defect": "Cr and V on each other's sites", "charge": 0}, "method": {"name": "r²SCAN supercell, relaxed in a fixed cell", "program": "dft", "known_error": "It wasn't checked against measurement; in our tests larger cells changed it by up to 0.52 eV, and may change it by more where the two atoms aren't neighbours or leave their sites."}, "notes": ["Two nearby atoms of unlike elements, from among Cr and V, were exchanged in an antiferromagnetic supercell of 70 atoms that repeats every 10.6 Å, and all atoms were relaxed in the fixed cell.", "The remaining notes are on the crystal's structure and ground state.", "r²SCAN can give a metal moments that are too large, or that the real one lacks, and can choose the wrong order."], "caution": "The crystal's structure or ground state is in some doubt; see the notes after the results.", "structure": {"cell": {"a": 12.551, "b": 3.399, "c": 6.001, "beta": 116.35}, "sites": [["Cr", "2a", 0, 0, 0], ["V", "4i", 0.2615, 0, 0.2997], ["S", "4i", 0.1137, 0, 0.4436], ["S", "4i", 0.3672, 0, 0.0262]], "relaxed_in": "r²SCAN", "starting_structure": "a calculated one from the Materials Project"}, "values": {"energy_to_exchange_two_nearby_atoms_eV": 0.31}, "ground_state": {"method": "r²SCAN", "program": "dft", "energy_above_hull_meV_per_atom": 16, "magnetic_order": "antiferromagnetic"}, "notes_on_the_results": {"notes": ["The pair is Cr–V (2.96 Å), whose exchange takes 0.31 eV.", "The mean distance to the atoms that were nearest to each site goes from 2.42 to 2.45 Å with V on Cr's site (6 S) and from 2.45 to 2.41 Å with Cr on V's site (6 S, which end at 2.33 to 2.50 Å).", "The exchanged atoms' moments: V +1.9 μB, against +1.7 on its own site; Cr −2.6 μB, against −2.7 on its own site. Each is counted in a sphere whose size follows the atom's shortest bond, so part of a change can come from that. It has a net moment of 0.14 μB.", "A learned potential (PET-OMat) gave DFT its first guess, and found no other low minimum by pushing the atoms around this pair, leaving aside any in which it goes back.", "The remaining notes are on the crystal's structure and ground state.", "In its magnetic order, a distortion strains the crystal by up to 0.5% and shifts atoms by up to 0.02 Å, which is averaged out in the structure that is given.", "The ground state's bands, in r²SCAN, touch or overlap only slightly, and that functional can close a real gap."]}, "run_times": {"this_property": ["The learned potential PET-OMat, relaxations of a supercell with an antisite pair (70 atoms, 1 defect position): 25 s on 16 vCPUs (AMD EPYC).", "r²SCAN relaxation in a fixed cell, 2 runs (70 atoms, 18 k-points, spin-polarised): 3.0 min (4 steps) and 3.0 min (5 steps) on 16 vCPUs (Intel Xeon).", "r²SCAN single point, 5 runs (spin-polarised): from 13 s (14 atoms, 90 k-points) to 13 min (70 atoms, 150 k-points) on 16 vCPUs, summing to 18 min.", "Together these used 6.4 vCPU-hours.", "Its runs, timed or not, include those on the perfect crystal."]}}